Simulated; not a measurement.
{"formula": "Ga6GeTe10", "space_group": "C2", "property": "refractive index and optical absorption", "method": {"name": "r²SCAN+rVV10 by independent particles, moved to HSE06's gap, without excitons, local fields, phonons or spin–orbit coupling", "program": "dft", "known_error": "In our tests on 54 crystals with direct gaps over 1.2 eV, it missed the refractive index measured below the gap by 3% on average, while Abbe numbers were about a quarter too high, and absorption near the edge was often only half the measured."}, "notes": ["If p, d or f levels of Te form a band edge, spin–orbit coupling mixes them, which can brighten a weak or forbidden transition, though not one that parity forbids, and can shrink the spread between polarisations.", "The onsets share the error of HSE06's gap. In our tests on 150 semiconductors to which it gave 1 to 4 eV, HSE06 missed the measured gap by 0.3 eV on average, and was up to about 1 eV too narrow in ionic ones.", "Coordinates of k are in the reciprocal axes of the conventional cell.", "The remaining notes are on the crystal's structure and ground state.", "Without spin–orbit coupling, a narrow gap in r²SCAN+rVV10 of a compound of Sb, Te, Hg or Tl can be too wide as well as too narrow.", "With spin–orbit coupling a gap in r²SCAN+rVV10 is usually too narrow, so it needn't be nearer the real one than the gap without."], "caution": "Some of these results are doubtful; see the notes after them.", "values": {"refractive_index_at_long_wavelengths": 3.15, "electronic_permittivity": 9.92, "refractive_index_at_589_nm": 3.77, "refractive_index_at_589_nm_by_polarisation": {"at 39° from a": 3.71, "at 39° from c": 3.79, "along b": 3.81}, "birefringence_at_long_wavelengths": 0.066, "birefringence_at_589_nm": 0.094, "abbe_number": null, "onset_of_direct_absorption_at_1_per_μm_eV": 1.71, "onset_above_band_gap_eV": 0.29, "onset_of_direct_absorption_at_10_per_μm_eV": 2.37, "direct_absorption_at_589_nm_per_μm": 6.2, "efficiency_of_an_ideal_solar_cell_0.5_μm_thick_by_direct_absorption_percent": 23.7}, "structure": {"cell": {"a": 14.558, "b": 14.305, "c": 10.176, "beta": 90.04}, "sites": [["Ga", "4c", 0.0408, 0, 0.1661], ["Ga", "4c", 0.0448, 0.4883, 0.6701], ["Ga", "4c", 0.1394, 0.7993, 0.9295], ["Ga", "4c", 0.2078, 0.4187, 0.3779], ["Ga", "4c", 0.2192, 0.1357, 0.3379], ["Ga", "4c", 0.2481, 0.369, 0.7487], ["Ge", "4c", 0.1373, 0.6525, 0.2547], ["Te", "2a", 0, 0.6949, 0], ["Te", "2b", 0, 0.6164, 0.5], ["Te", "4c", 0.059, 0.1705, 0.242], ["Te", "4c", 0.0864, 0.8756, 0.3406], ["Te", "4c", 0.0992, 0.4583, 0.1786], ["Te", "4c", 0.1184, 0.3335, 0.5691], ["Te", "4c", 0.1281, 0.9817, 0.9336], ["Te", "4c", 0.1704, 0.7841, 0.6714], ["Te", "4c", 0.1822, 0.5331, 0.8286], ["Te", "4c", 0.2085, 0.0791, 0.5864], ["Te", "4c", 0.2252, 0.2359, 0.923]], "relaxed_in": "r²SCAN+rVV10", "starting_structure": "a guess, made by putting other elements into another crystal's structure, and relaxing or resizing it with learned potentials"}, "ground_state": {"method": "r²SCAN+rVV10", "program": "dft", "energy_above_hull_meV_per_atom": 6, "magnetic_order": "none"}, "notes_on_the_results": {"notes": ["Every transition is moved up by 0.38 eV, which makes the least direct gap 1.53 eV, as in HSE06. The band gap in HSE06 is 1.43 eV, and without phonons nothing is absorbed between the two.", "The transition across r²SCAN+rVV10's least direct gap, at a point near k = (0.11, 0.51, −0.16), is weak: its Kane energy 2|p|²/m is 0.04 eV, as a mean over polarisations. The first transition at that point whose mean Kane energy is 1 eV or more lies 1.36 eV higher.", "Some polarisation reaches 1 per μm at 1.65 eV, and at 1.81 eV all of them do, a spread of 0.16 eV. The first polarisation lies along b and the last at 23° from a, 90° apart.", "Up to 9 eV, the mean ε₂, smoothed by 0.1 eV, has a peak of 16 at 3.9 eV.", "Light of 589 nm lies above the direct gap, so the index there is the real part of a complex one, which we haven't tested and which can change fast with the wavelength. The mean index rises by 0.3683 from 656 to 486 nm, for an Abbe number of 7.5, which doesn't count, since the crystal absorbs at or near those wavelengths.", "Sunlight (AM1.5G) offers 31.8 mA/cm² above the band gap of 1.43 eV, of which a film 500 nm thick on a mirror, with no reflection at its front, absorbs 23.0 by direct transitions. With only the radiative loss of a perfect absorber with that gap, a film's efficiency would be 23.7%.", "Spin–orbit coupling, which is left out, narrows the least direct gap by 0.17 eV, and may move the onsets by as much. The absorption at 589 nm could then be much stronger.", "The remaining notes are on the crystal's structure and ground state.", "The ground state's band edges weren't searched for again with spin–orbit coupling, so its gap with that may be too wide."]}, "run_times": {"this_property": ["HSE06 single point with band energies (34 atoms, 4 k-points, bands at 6 k-points): 85 s on 32 vCPUs (Intel Xeon).", "r²SCAN+rVV10 single point with independent-particle optics (34 atoms, 16 k-points, 435 bands, k·p interpolation between the k-points): 2.2 min on 16 vCPUs (Intel Xeon).", "r²SCAN+rVV10 single point with independent-particle optics (34 atoms, 16 k-points, 1 k-point for the optics, 54 empty bands): 97 s on 16 vCPUs (Intel Xeon).", "Together these used 1.8 vCPU-hours."]}}